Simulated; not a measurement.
{"material": "amorphous Zn₄₁In₃₂Si₂₇ oxide", "family": "amorphous oxide semiconductors", "design": {"base": "Zn", "second": "Si", "second_percent": 27, "third": "In", "third_percent": 32, "fourth": null, "fourth_percent": 0}, "nominal_atomic_percent": {"In": 13.17, "O": 58.85, "Si": 11.11, "Zn": 16.87}, "method": "One cell of this glass, which learned potentials quenched from the melt and DFT then relaxed. One cell's values scatter about the glass's. Springs kept the hot anions from pairing. So fast a quench leaves more disorder than a real glass has, and the composition may really crystallise or unmix. VASP then calculated the cells in r²SCAN+rVV10 at one k-point, without spin. A cell counts as relaxed if no force is over 0.15 eV/Å. A learned potential proposes how the ions follow a strain or a field, and directions in which it slides are pinned. That can leave one cell's modulus a fifth too high. The moduli are Voigt's averages, an upper bound. Neighbours are counted within 1.32 times the cation's usual distance to its three nearest anions, and their means are over the cations. The mean bond length averages each kind of bond's median. The formation energy is from the elements' crystals and molecules, whose runs had their own cutoff and k-meshes, with no correction. The electrons' responses are plain r²SCAN's. The spectrum is of independent electrons on a finer mesh, with the empty bands raised by HSE06's shift. Tauc's line is fitted where α is 30,000 to 200,000 per cm, and no gap is given where it ends well below the cells' lowest transitions. The index is at 633 nm, from ε∞ in a finite field, with that spectrum's dispersion.", "check_against_measurements": {"summary": "Against measurements on dense films and bulk glasses of oxides and oxynitrides, this method's mean error, and its root-mean-square error in a change, were: density 1% low and 5% (45 cases); Young's modulus 18% low and 21% (29 cases); index 1% high and 3% (34 cases); dielectric constant κ 3% low and 37% (76 cases); Tauc gap 13% low and 23% (31 cases, and 1 with no value). Over amorphous materials of all sorts, they were 1% high and 2% for 50 bond lengths, and 1% high and 13% for 53 coordination numbers. No formation energy or thermal conductivity was compared.", "properties": {"density": {"bar": "met", "least_change_taken_as_resolved": "12%"}, "Young's modulus": {"bar": "missed, with an error in a change of 21% (23% among films), against a bar of 11% and 64% for predicting no change", "least_change_taken_as_resolved": "26%"}, "refractive index": {"bar": "missed, with an error in a change of 4.1% among films, against a bar of 3.5% and 19% for predicting no change", "least_change_taken_as_resolved": "7%"}, "dielectric constant κ": {"bar": "missed, with an error in a change of 37% (45% among films), against a bar of 15% and 90% for predicting no change", "least_change_taken_as_resolved": "57%"}, "mean bond length": {"bar": "missed, with an error in a change of 2.7% among films, against a bar of 2% and 22% for predicting no change", "least_change_taken_as_resolved": "4%"}, "mean coordination number": {"bar": "missed, with an error in a change of 13% (15% among films), against a bar of 10% and 69% for predicting no change", "least_change_taken_as_resolved": "17%"}}}, "atoms_in_the_cell": {"In": 14, "O": 60, "Si": 11, "Zn": 17}, "density_g_per_cm3": 5.156, "youngs_modulus_gpa": 92.664, "mean_coordination": 4.738, "mean_bond_length_angstrom": 1.989, "formation_energy_ev_per_atom": -2.085, "bulk_modulus_gpa": 92.904, "shear_modulus_gpa": 34.738, "failures": [], "structure_from_the_learned_potential": {"cubic_cell_side_angstrom": 10.892, "positions_angstrom": {"In": [[1.789, 2.827, 4.494], [2.666, 4.87, 7.05], [2.295, 1.618, 1.083], [2.566, 10.296, 6.166], [7.871, 1.698, 7.99], [7.401, 2.129, 0.114], [10.548, 7.455, 2.482], [5.42, 3.686, 5.818], [9.255, 9.266, 7.989], [2.586, 9.219, 1.295], [9.726, 1.969, 2.679], [4.759, 0.282, 10.097], [10.569, 0.64, 6.126], [6.481, 5.244, 9.194]], "O": [[3.428, 3.035, 5.916], [10.562, 4.392, 8.486], [7.943, 2.005, 3.772], [3.294, 3.512, 8.554], [5.264, 2.28, 3.538], [1.595, 8.239, 10.57], [5.922, 7.523, 5.165], [7.661, 9.108, 9.331], [6.072, 9.847, 7.341], [10.312, 7.58, 8.952], [1.313, 0.723, 7.523], [0.351, 0.891, 1.524], [4.062, 5.615, 5.628], [2.143, 3.728, 0.026], [9.007, 5.818, 2.638], [3.283, 6.679, 8.347], [10.644, 9.267, 6.13], [9.977, 0.421, 4.106], [10.826, 3.55, 3.614], [4.024, 5.186, 2.079], [1.311, 6.54, 6.847], [6.12, 6.71, 2.454], [9.596, 2.406, 6.831], [9.603, 4.981, 6.212], [3.844, 7.384, 3.577], [3.346, 8.097, 6.013], [1.019, 3.608, 6.38], [4.065, 0.53, 7.888], [1.563, 0.722, 4.863], [7.654, 3.509, 9.389], [10.638, 9.921, 9.704], [3.102, 0.044, 2.416], [10.483, 7.058, 4.548], [4.956, 9.05, 9.656], [4.549, 5.1, 10.187], [8.619, 0.0, 6.801], [3.968, 7.646, 1.03], [6.477, 4.823, 7.155], [6.735, 3.465, 1.77], [4.336, 2.513, 0.047], [1.085, 8.926, 2.686], [6.196, 7.259, 8.214], [7.311, 8.94, 1.538], [8.592, 8.861, 4.317], [5.75, 0.328, 1.108], [9.891, 8.139, 0.597], [6.583, 10.444, 3.421], [9.416, 3.185, 0.901], [6.519, 1.03, 9.451], [9.275, 1.499, 9.642], [7.521, 6.103, 10.746], [8.324, 0.542, 1.382], [8.801, 7.551, 6.624], [2.628, 3.002, 2.619], [6.199, 1.622, 6.556], [2.706, 0.043, 10.583], [2.032, 9.079, 7.823], [6.706, 4.293, 4.318], [0.748, 5.92, 1.624], [4.461, 10.807, 5.423]], "Si": [[9.661, 8.198, 5.34], [2.432, 7.608, 7.345], [5.284, 0.286, 6.801], [3.584, 3.777, 10.145], [0.028, 8.337, 10.252], [4.355, 7.124, 5.101], [6.197, 8.817, 8.629], [10.389, 3.795, 6.976], [4.533, 6.702, 2.25], [6.746, 2.984, 3.385], [7.009, 10.485, 1.806]], "Zn": [[3.971, 7.202, 10.038], [2.769, 1.991, 7.506], [9.671, 3.42, 9.842], [1.563, 10.481, 9.106], [6.939, 8.18, 3.483], [9.968, 0.369, 0.1], [8.112, 10.856, 4.64], [10.334, 6.308, 7.545], [9.694, 5.119, 4.325], [6.985, 6.583, 6.502], [7.365, 5.443, 1.654], [4.588, 3.318, 1.961], [0.79, 10.679, 3.267], [10.271, 4.679, 1.585], [7.954, 7.927, 0.048], [4.717, 0.376, 3.446], [2.168, 4.771, 1.735]]}}, "structure_relaxed_by_dft": {"cubic_cell_side_angstrom": 10.87, "positions_angstrom": {"In": [[1.788, 2.817, 4.48], [2.66, 4.861, 7.02], [2.279, 1.623, 1.077], [2.56, 10.271, 6.163], [7.855, 1.695, 7.972], [7.378, 2.125, 0.12], [10.52, 7.441, 2.49], [5.412, 3.671, 5.793], [9.234, 9.249, 7.973], [2.594, 9.207, 1.283], [9.706, 1.949, 2.67], [4.74, 0.292, 10.08], [10.55, 0.637, 6.108], [6.469, 5.226, 9.168]], "O": [[3.422, 3.025, 5.9], [10.558, 4.374, 8.471], [7.931, 1.996, 3.766], [3.289, 3.511, 8.532], [5.256, 2.303, 3.572], [1.595, 8.217, 10.552], [5.918, 7.525, 5.161], [7.641, 9.093, 9.314], [6.057, 9.825, 7.321], [10.268, 7.544, 8.951], [1.299, 0.726, 7.512], [0.351, 0.884, 1.517], [4.057, 5.603, 5.59], [2.124, 3.713, 0.019], [8.983, 5.817, 2.642], [3.283, 6.652, 8.317], [10.639, 9.247, 6.123], [9.962, 0.414, 4.098], [10.798, 3.546, 3.593], [4.009, 5.185, 2.08], [1.297, 6.525, 6.83], [6.117, 6.684, 2.459], [9.567, 2.393, 6.812], [9.555, 4.965, 6.209], [3.842, 7.402, 3.56], [3.334, 8.083, 5.998], [1.009, 3.597, 6.352], [4.051, 0.528, 7.876], [1.572, 0.718, 4.856], [7.642, 3.498, 9.369], [10.606, 9.885, 9.675], [3.096, 0.054, 2.409], [10.504, 7.019, 4.556], [4.936, 9.041, 9.635], [4.539, 5.096, 10.175], [8.586, 10.86, 6.764], [3.982, 7.642, 1.018], [6.462, 4.803, 7.136], [6.715, 3.456, 1.768], [4.327, 2.512, 0.052], [1.088, 8.901, 2.661], [6.181, 7.237, 8.2], [7.274, 8.921, 1.532], [8.618, 8.82, 4.266], [5.741, 0.362, 1.115], [9.861, 8.139, 0.614], [6.57, 10.424, 3.43], [9.379, 3.172, 0.901], [6.505, 1.026, 9.431], [9.265, 1.48, 9.607], [7.494, 6.091, 10.72], [8.313, 0.536, 1.383], [8.782, 7.541, 6.602], [2.618, 3.006, 2.609], [6.187, 1.624, 6.541], [2.693, 0.051, 10.564], [2.028, 9.06, 7.82], [6.733, 4.307, 4.315], [0.733, 5.922, 1.583], [4.445, 10.789, 5.409]], "Si": [[9.668, 8.169, 5.324], [2.421, 7.591, 7.331], [5.27, 0.288, 6.785], [3.572, 3.774, 10.122], [0.023, 8.308, 10.241], [4.352, 7.121, 5.084], [6.179, 8.799, 8.61], [10.36, 3.781, 6.961], [4.531, 6.7, 2.242], [6.746, 2.992, 3.389], [6.991, 10.469, 1.811]], "Zn": [[3.972, 7.179, 10.009], [2.752, 1.993, 7.489], [9.668, 3.402, 9.825], [1.55, 10.465, 9.094], [6.948, 8.147, 3.477], [9.943, 0.348, 0.1], [8.089, 10.831, 4.65], [10.31, 6.292, 7.534], [9.658, 5.104, 4.325], [6.983, 6.562, 6.48], [7.352, 5.417, 1.641], [4.572, 3.321, 1.972], [0.8, 10.643, 3.266], [10.246, 4.653, 1.608], [7.932, 7.913, 0.048], [4.703, 0.39, 3.449], [2.158, 4.785, 1.724]]}}, "run_times": ["melt and quench on the learned potential PET-MAD-S 1.6 (with VASP's single points, to correct its pressure), 6 runs (95 to 102 atoms): 1,423 to 4,257 s each on 16 vCPUs (AMD EPYC, Intel Xeon).", "r²SCAN+rVV10 relaxation in VASP, 6 runs (95 to 102 atoms): 682 to 3,340 s each on 16 vCPUs (AMD EPYC, Intel Xeon).", "r²SCAN response to a field in VASP, 4 runs (95 to 102 atoms): 960 to 2,922 s each on 16 vCPUs (AMD EPYC, Intel Xeon).", "r²SCAN+rVV10 force constants in VASP, 4 runs (95 to 102 atoms): 1,051 to 2,031 s each on 16 vCPUs (AMD EPYC).", "r²SCAN+rVV10 elastic constants in VASP, 6 runs (95 to 102 atoms): 2,080 to 3,517 s each on 16 vCPUs (AMD EPYC, Intel Xeon).", "HSE06 levels in VASP, 4 runs (95 to 102 atoms): 254 to 343 s each on 16 vCPUs (AMD EPYC).", "r²SCAN optical spectrum in VASP, 4 runs (95 to 102 atoms): 1,023 to 1,832 s each on 16 vCPUs (AMD EPYC, Intel Xeon)."]}